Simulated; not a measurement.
{"formula": "LiPaNS", "space_group": "R-3m", "property": "orbital make-up of the electronic states", "method": {"name": "r²SCAN, with Löwdin's projections of the states", "program": "our DFT code", "known_error": "In our tests on 61 crystals, our DFT code and VASP agreed within 0.05 eV on a centre and 1 point on a share nine times in ten, but another choice of orbitals often changes a share by 10 to 60% of itself, and typically moves a centre by 0.1 eV, or by 0.3 for an early metal's d and 0.7 for a metal's p."}, "notes": ["Our DFT code projects the states on free atoms' orbitals, made orthogonal by Löwdin's method, and our own script averages over energy, so counts and shares are approximate.", "A shell's centre is the mean energy of the middle 80% of its filled states, over all its element's atoms, and its marks are the means around their 10% and 90% points. Its count includes its share of the bonds, so a formally empty shell has one too.", "What a shell has below the lowest energy that is counted, as in the 2s bands of N, O and F, is left out, so its count can be short.", "Energies are from the valence-band top, and states are counted down to −12 eV. A shell may have gaps between its marks, so its centre is a mean and needn't be a level. Weight in a distant band can pull a mark far out, and the centre too.", "In reality the 5f states of Pa are much changed by spin–orbit coupling and by correlation, which are left out, so their figures are only a rough guide.", "The shares of the highest filled and the lowest empty state are means over any states that are degenerate with them. Those within 0.3 eV can differ, since a flatter band nearby can outweigh that state.", "The rest of the states lies in shells that aren't named, such as most elements' outer s, or in no orbital, as between the atoms. Most metals' empty p shells aren't projected on, so their neighbours' counts and shares take in part of that weight.", "The d shell of Pa is wide enough to take in part of the neighbours' states, so its weight in the filled states can be too high.", "The remaining notes are on the crystal's structure and ground state.", "Few compounds of Pa have been made, so a missing competing phase is likelier than usual.", "A partly filled 5f shell has several states in r²SCAN, and a calculation can end in one that is up to 0.1 eV per atom above the lowest, with another gap and another ranking of the magnetic orders.", "r²SCAN puts the filled 5f levels of protactinium too high and the empty ones too low, so the real gap may be much wider than r²SCAN's.", "r²SCAN can choose the wrong magnetic order, or give one to a crystal that really has none."], "caution": "The crystal's structure or ground state is in some doubt; see the notes after the results.", "values": {"filled_shells": {"Pa 6d": {"electrons_per_atom": 1.9, "centre_eV": -4.46, "lower_mark_eV": -5.7, "upper_mark_eV": -1.5}, "Pa 5f": {"electrons_per_atom": 1.6, "centre_eV": -2.02, "lower_mark_eV": -4.5, "upper_mark_eV": 0.0}, "N 2p": {"electrons_per_atom": 3.7, "centre_eV": -4.07, "lower_mark_eV": -5.4, "upper_mark_eV": -2.8}, "S 3p": {"electrons_per_atom": 4.9, "centre_eV": -4.18, "lower_mark_eV": -5.5, "upper_mark_eV": -3.1}}, "shares_within_0.3_eV_of_the_valence_band_top_percent": {"Pa 5f": 71, "Pa 6d": 21, "S 3p": 3, "N 2p": 2, "the rest": 3}, "shares_within_0.3_eV_of_the_conduction_band_bottom_percent": {"Pa 5f": 88, "Pa 6d": 8, "S 3p": 1, "N 2p": 1, "the rest": 3}, "shares_of_the_highest_filled_state_percent": {"Pa 5f": 72, "Pa 6d": 21, "N 2p": 3, "S 3p": 2, "the rest": 2}, "shares_of_the_lowest_empty_state_percent": {"Pa 5f": 88, "Pa 6d": 7, "N 2p": 1, "S 3p": 1, "the rest": 3}}, "structure": {"cell": {"a": 3.895, "c": 30.383}, "sites": [["Li", "6c", 0, 0, 0.1944], ["Pa", "6c", 0, 0, 0.3793], ["N", "6c", 0, 0, 0.305], ["S", "6c", 0, 0, 0.1121]], "relaxed_in": "r²SCAN", "starting_structure": "a calculated one from the Alexandria database"}, "ground_state": {"method": "r²SCAN", "program": "our DFT code", "energy_above_hull_meV_per_atom": 28, "magnetic_order": "antiferromagnetic"}, "notes_on_the_results": {"notes": ["The remaining notes are on the crystal's structure and ground state.", "The ground state's moments on protactinium are the spins alone, without the orbital moments that spin–orbit coupling brings. The real moments on protactinium, and their order, may be quite different, or they may vanish."]}, "run_times": {"this_property": ["Our DFT code, r²SCAN single point with density of states (8 atoms, 9×9×9 k-mesh, 17×17×17 k-mesh for the density of states, spin-polarised): 2.2 min on 16 vCPUs (Intel Xeon)."]}}